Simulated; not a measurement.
{"formula": "Gd2Pt", "space_group": "Pnma", "property": "Bader charges", "method": {"name": "r²SCAN, with Bader's analysis of the density", "program": "our DFT code", "known_error": "In our tests on over 100 crystals, our DFT code's and VASP's mean charges of an element differed by 0.01 e in the median, and by about 0.3 e at most, in perchlorates, where our DFT code's match a calculation with all the electrons."}, "notes": ["A Bader charge is not an oxidation state: in a salt it's usually smaller, and in an alloy it also counts how the atoms share the space.", "Our own script averages the atoms' charges, and gives any maximum of the density on a bond between two like atoms of a non-metal or metalloid to those atoms.", "Electrons between the atoms, as in an electride, count as an atom's unless the density has a maximum there.", "The values leave out spin–orbit coupling.", "The remaining notes are on the crystal's structure and ground state.", "r²SCAN can choose the wrong magnetic order in a metal."], "caution": "The crystal's structure or ground state is in some doubt; see the notes after the results.", "values": {"mean_charges_e": {"Gd": 1.29, "Pt": -2.58}, "mean_basin_volumes_Å3": {"Gd": 20.4, "Pt": 36.3}}, "structure": {"cell": {"a": 7.17, "b": 4.851, "c": 8.87}, "sites": [["Gd", "4c", 0.0086, 0.25, 0.1671], ["Gd", "4c", 0.1453, 0.25, 0.5855], ["Pt", "4c", 0.2443, 0.25, 0.9079]], "relaxed_in": "r²SCAN", "starting_structure": "a measured one from the Crystallography Open Database"}, "ground_state": {"method": "r²SCAN", "program": "our DFT code", "energy_above_hull_meV_per_atom": 10, "magnetic_order": "ferromagnetic", "kind_of_order_is_decided_in_this_method": false}, "notes_on_the_results": {"notes": ["The remaining notes are on the crystal's structure and ground state.", "The magnetic order is undecided, since the lowest states are too close to rank with confidence."]}, "run_times": {"this_property": ["Our DFT code, r²SCAN single point with Bader charges (12 atoms, 320 k-points, spin-polarised): 93 s on 16 vCPUs (AMD EPYC)."]}}